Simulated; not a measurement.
{"property": "core-level binding energies and their shifts (XPS)", "surface": "amorphous Al₂O₃ with 7.2 F per nm²", "species": "H2S (hydrogen sulfide), adsorbed whole. Its S is bonded to 1 Al of the surface. It donates 1 hydrogen bond. Within the slab 1 Al–F bond opened.", "structure_from": "r²SCAN+rVV10 in our DFT code relaxed it, after a search with a learned potential. It's the lowest structure found in which the adsorbate stays whole, and its reactions, which may lead lower, weren't searched for. In that functional it lies at -0.90 eV from the clean slab and the free adsorbate.", "series": ["Core levels after adsorption of the hydrides of Si, P, S and Cl on amorphous Al₂O₃ with 7.2 F per nm², changing the element", "Core levels after adsorption of H2S on amorphous Al₂O₃, changing how the surface is ended"], "slab": "The slab was cut from a glass that the learned potential PET-MAD-S 1.6 quenched from the melt, and that r²SCAN+rVV10 relaxed to zero stress. Its lower part is held, and carries three split water molecules. That potential placed the water, and annealed the slab, and r²SCAN+rVV10 then chose among several forms. The top's F atoms took the places of the hydroxyls from four split water molecules. Here its cell has 36 Al, 53 O, 8 F, 8 H and S in all, on 1.11 nm², which makes 0.90 of the added species per nm². This is one patch of 1.1 nm² of one glass, whose sites differ from each other and from other patches'. The clean face is metastable, as a rearranged form of a slab of 103 atoms lies about 1.2 eV lower in r²SCAN+rVV10.", "definition": "A binding energy is the energy that takes one electron out of that atom's core shell, with the other electrons relaxed and the nuclei held, as in the main line of an X-ray photoelectron spectrum (XPS). It counts from the clean face's vacuum level, with the substrate's own lines held where they are on the clean face, as spectra are aligned in practice. A measured spectrum counts from the sample's Fermi level, and so lies several eV lower, so it's the distances between the lines here, the substrate's included, that compare with one. A shift is this line less the other, so that a positive one is a higher binding energy. Its initial-state part is the change in the depth of the shell's Kohn–Sham level without a hole, and its final-state part is the rest, which is negative where the hole is better screened. Satellites, multiplets and vibrations are left out.", "method": "Plane-wave PAW DFT in VASP 6.6.1, in r²SCAN, HSE06 and PBEsol, all on that one structure, with a cutoff of 450 eV, real-space projectors, Gaussian smearing of 0.05 eV, the Γ point, and the Coulomb kernel cut off across the vacuum. The PAW files are Al_GW, O, F, H and S_GW. Each energy is the difference of two self-consistent total energies, with and without the hole (ΔSCF). The hole is spherical and has no spin, and the rest of the core is frozen. The runs have no spin. The electron leaves the slab. Our own classical correction turns the thin slab, with a hole in every cell, into a thick solid with one hole. It treats the hole as a charge in a layered dielectric (after Komsa and Pasquarello, Phys. Rev. Lett. 110, 095505, 2013), whose permittivity is the slab's own answer to a field in r²SCAN. With a hole the bands' fillings are held, with few or no empty bands, so VASP's warnings of too few bands and of their order are expected. The energy is minimised until a step gains under 3 meV, or for at most 16 steps (twice, if those still gain over 30), in PBEsol from the ground state's orbitals, and then in each other functional from the last one's. That aims at the state which grows out of the ground state, though where the hole pulls an empty level down, electrons can drift into it. Charges are Bader's, from critic2, and count the hole's own. They're only a rough guide to a shift, since a hole makes its atom's basin swell, and the border between two atoms of one element moves easily. So a species' gain of Bader electrons overstates what the hole draws from the slab, most of all where its atom is bonded to the surface. A bond here is a distance within about 0.4 Å of the sum of two covalent radii.", "scale": "The calculation gives only differences, so each functional is made to match one measured line of each element, which no shift depends on: S 2p3/2 at 170.2 eV in H2S gas (as given by Jolly, 1980); Al 2p3/2 at 72.7 eV from the Fermi level in aluminium (as given by Preobrajenski et al., 2021), with HSE06 made to match r²SCAN on AlCl3 gas instead; F 1s at 694.31 eV in HF gas (as given by Beach, 1985); O 1s at 539.9 eV in H2O gas (as given by Ozaki et al., 2016). ", "known_errors": "Our lab check was on OH, water and small molecules on oxides, half of them on TiO₂. r²SCAN missed 14 measured shifts between two lines of one element in one sample by 0.30 eV on average, or 11% of their mean size (HSE06 by 0.31 eV and PBEsol by 0.29 eV), and by 1.1 at most, and had the right sign in 14 of the 14 of 0.2 eV or more. It missed 4 distances between lines of unlike elements by 0.34 eV on average, or 0.16% (HSE06 by 0.26 eV and PBEsol by 0.53 eV), and by 0.5 at most. That met our own marks. It had no case like this one, with such a species on this sort of substrate, so these values' errors may be larger. The scale of Al is set in a metallic crystal, and carries over to other materials less well. On such scales r²SCAN's binding energies of gases were off from measurements by -0.1 to +0.1 eV for Sn, -1.2 to -0.3 eV for Ti, -1.1 to -0.3 eV for Cr, +0.3 to +0.4 eV for Fe and +0.2 to +0.9 eV for Co (at most 0.3%), and no other element was tested. A distance between such a line and another element's has that error too, and shifts between like compounds should be surer. On the molecules by which we chose the PAW files, r²SCAN's shifts differed on average from those of all-electron PySCF, whose whole core relaxes, by 0.29 eV for S (6%; 6 molecules; 0.05 eV in the final-state part alone), 0.15 eV for Al (6%; 6 molecules; 0.09 eV in the final-state part alone), 0.03 eV for F (3%; 8 molecules; 0.01 eV in the final-state part alone) and 0.03 eV for O (2%; 8 molecules; 0.05 eV in the final-state part alone). In tests on a few insulators and semiconductors, a line moved by 0.03 eV on average and 0.16 at most with the holes twice as far apart, at the same coverage (21 holes, in PBEsol); by 0.03 eV on average and 0.10 at most with a thicker slab (9 holes, in PBEsol); by 0.01 eV on average and 0.08 at most with a finer k-mesh (15 holes, in PBEsol); by 0.03 eV on average and 0.13 at most with a cutoff of 600 eV and exact projectors (9 holes, in r²SCAN). Between our thin slabs of one compound, the distance of the substrate's own lines from each other varies by up to about 0.4 eV (0.7 in SrTiO₃). No shift of a surface species from a free molecule was checked against measurements, and such a one also has the error of the face's vacuum level. The lines are for this coverage, and include the field of the species in the other cells. In three PBEsol tests outside metals, a quarter of the coverage moved a line by 0.14 to 0.37 eV, or 14 to 27% of the species' change to the vacuum level. A line also depends on its structure: bonds 0.02 Å shorter moved one molecule's Hf 4f by 0.22 eV.", "substrate": {"about": "Its own lines are of a hole on one atom near the clean slab's middle, which is only 5 Å under its outermost atoms, moved by their initial-state shifts to the mean of that element's atoms there.", "binding_energy_eV": {"Al 2p3/2": {"r²SCAN": 81.18, "HSE06": 81.2, "PBEsol": 80.92}, "O 1s": {"r²SCAN": 537.72, "HSE06": 537.72, "PBEsol": 537.74}}, "standard_deviation_of_those_atoms'_levels_in_r²SCAN_eV": {"Al": 0.41, "O": 0.36}, "electronic_permittivity_in_the_slab's_middle_in_r²SCAN": 2.7, "change_of_the_vacuum_level_from_the_clean_face's_in_r²SCAN_eV": -0.44}, "lines": [{"line": "S 2p3/2", "atom": "S1", "which_is": "S in H2S, bonded to 2 H, and to Al of the surface", "atoms_like_it_with_itself": 1, "bond_lengths_ang": {"H": [1.34, 1.36], "surface Al": [2.49]}, "hydrogen_bonds": ["donated to F, 2.05 Å from the H"], "height_over_the_clean_face's_outermost_heavy_atom_ang": 0.6, "binding_energy_eV": {"r²SCAN": 171.14, "HSE06": 171.19, "PBEsol": 171.03}, "shifts": [{"from": "free H2S's S bonded to 2 H", "eV": {"r²SCAN": 0.93, "HSE06": 0.99, "PBEsol": 0.83}, "initial-state_part_in_r²SCAN_eV": 2.16, "final-state_part_in_r²SCAN_eV": -1.23}], "in_r²SCAN": {"bader_charge_without_and_with_the_hole_e": [-0.13, -0.11], "species'_gain_of_bader_electrons_with_the_hole": 0.16, "correction_for_the_hole's_images_already_included_eV": 3.04}}, {"line": "Al 2p3/2", "atom": "Al2", "which_is": "surface Al bonded to F and 4 O, and to S of the species", "atoms_like_it_with_itself": 1, "bond_lengths_ang": {"F": [1.82], "O": [1.83, 1.87, 1.92, 2.09], "species S": [2.49]}, "height_over_the_clean_face's_outermost_heavy_atom_ang": -1.8, "binding_energy_eV": {"r²SCAN": 81.74, "HSE06": 81.74, "PBEsol": 81.42}, "shifts": [{"from": "the substrate's own line", "eV": {"r²SCAN": 0.56, "HSE06": 0.54, "PBEsol": 0.5}, "initial-state_part_in_r²SCAN_eV": 0.55, "final-state_part_in_r²SCAN_eV": 0.01}], "in_r²SCAN": {"bader_charge_without_and_with_the_hole_e": [2.5, 2.86], "correction_for_the_hole's_images_already_included_eV": 2.74}}, {"line": "F 1s", "atom": "F3", "which_is": "surface F bonded to Al", "atoms_like_it_with_itself": 1, "bond_lengths_ang": {"Al": [1.67]}, "hydrogen_bonds": ["accepted from S, 2.05 Å from the H"], "height_over_the_clean_face's_outermost_heavy_atom_ang": 0.3, "binding_energy_eV": {"r²SCAN": 691.37, "HSE06": 691.31, "PBEsol": 691.34}, "in_r²SCAN": {"bader_charge_without_and_with_the_hole_e": [-0.85, -0.01], "correction_for_the_hole's_images_already_included_eV": 2.97}}, {"line": "Al 2p3/2", "atom": "Al4", "which_is": "surface Al bonded to F and 3 O", "atoms_like_it_with_itself": 1, "bond_lengths_ang": {"F": [1.65], "O": [1.76, 1.85, 1.85]}, "height_over_the_clean_face's_outermost_heavy_atom_ang": -1.6, "binding_energy_eV": {"r²SCAN": 81.04, "HSE06": 81.07, "PBEsol": 80.79}, "shifts": [{"from": "the substrate's own line", "eV": {"r²SCAN": -0.14, "HSE06": -0.13, "PBEsol": -0.13}, "initial-state_part_in_r²SCAN_eV": -0.59, "final-state_part_in_r²SCAN_eV": 0.45}], "in_r²SCAN": {"bader_charge_without_and_with_the_hole_e": [2.49, 2.96], "correction_for_the_hole's_images_already_included_eV": 2.72}}], "agreement_of_the_functionals": {"shifts_whose_sign_they_agree_on": 3, "shifts_whose_sign_they_disagree_on": 0, "their_mean_span": "0.08 eV, or 14% of the shifts' mean size"}, "clean_face's_top_atoms'_binding_energies_in_r²SCAN_eV": ["F bonded to 2 Al, 0.0 Å deep: 692.31", "F bonded to 2 Al, 1.3 Å deep: 693.33", "Al bonded to 2 F and 2 O, 1.0 Å deep: 81.18", "Al bonded to 2 F and 2 O, 2.4 Å deep: 81.94", "F bonded to Al, 0.5 Å deep: 690.53", "F bonded to Al, 1.5 Å deep: 691.86", "Al bonded to 2 F and 3 O, 1.5 Å deep: 81.08", "Al bonded to F and 4 O, 2.0 Å deep: 82.10", "Al bonded to 4 O and 2 F, 2.7 Å deep: 81.97", "Al bonded to 4 O, 2.9 Å deep: 80.53", "Al bonded to 4 O, 2.7 Å deep: 81.53"], "structure": {"about": "In Å, with z along the outward normal. The atoms with lines are numbered, and the rest of the species and the slab's nearest atoms follow.", "cell_ang": [[10.363, 0.0, 0.0], [-0.074, 10.699, 0.0], [0.0, 0.0, 23.0]], "atoms": ["S1 0.00 0.00 0.00", "Al2 0.59 0.20 -2.42", "F3 1.40 -3.05 -0.31", "Al4 0.86 -5.11 -2.25", "H 1.15 0.43 0.54", "H 0.38 -1.30 0.05", "F 1.18 -5.96 -0.87", "Al 2.42 -2.74 -1.61", "O -0.22 -3.77 -2.64", "F 1.93 1.32 -1.91", "O -0.90 -0.81 -2.76", "O 2.44 -4.24 -2.68", "O -0.39 -6.17 -3.12", "O 1.67 -1.33 -2.42", "O -0.60 1.60 -2.95", "O 1.53 0.50 -4.25", "Al -1.34 -4.74 -3.82", "Al -1.95 0.48 -3.39", "F 4.01 -2.46 -1.23", "Al 2.89 1.53 -3.42", "Al 2.47 -1.14 -4.08", "Al -0.40 -2.29 -3.54", "O 1.83 -7.59 -3.81", "Al 0.04 -7.69 -3.83", "O -0.06 -4.87 -5.29", "O 0.97 -2.19 -4.67", "O 3.84 0.01 -3.31", "Al 3.74 -4.21 -4.01"]}, "run_times": ["the ground state of a slab in VASP, in PBEsol and then r²SCAN and then HSE06, with its answer to a field (106 atoms): 686 s on 16 vCPUs (AMD EPYC).", "a core hole of a slab in VASP, in PBEsol and then r²SCAN and then HSE06, 4 runs (106 atoms): 345 to 371 s each on 16 vCPUs (AMD EPYC)."]}